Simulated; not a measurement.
{"formula": "Ba6Au3In", "space_group": "P2_1/m", "property": "Mössbauer parameters", "of": {"nucleus": "197Au"}, "method": {"name": "r²SCAN", "program": "dft", "known_error": "Those of linear gold(I) were 11 to 38% too small, and those of square-planar gold(III) up to 1.9 mm/s off, most of all where the measured one is near zero."}, "notes": ["Spin–orbit coupling is left out, which can move the gradients at and beside Au and In. In our tests it moved some heavy elements' by next to nothing, and Bi's in Bi₂Se₃ by over half.", "The line was fitted to shifts from −1.47 to +2.45 mm/s, so one outside that range may be further off."], "values": {"sites": {"Au1": {"isomer_shift_mm_per_s": null, "quadrupole_splitting_mm_per_s": 0.34, "Vzz_1e21_V_per_m2": 2.93, "asymmetry": 0.77, "Vzz_axis": "at 46° to its shortest bond (to Ba)"}, "Au2": {"isomer_shift_mm_per_s": null, "quadrupole_splitting_mm_per_s": 0.42, "Vzz_1e21_V_per_m2": 3.93, "asymmetry": 0.29, "Vzz_axis": "along c"}, "Au3": {"isomer_shift_mm_per_s": null, "quadrupole_splitting_mm_per_s": -1.21, "Vzz_1e21_V_per_m2": -11.2, "asymmetry": 0.28, "Vzz_axis": "at 88° to its shortest bond (to Ba)"}}}, "structure": {"cell": {"a": 13.648, "b": 4.753, "c": 14.086, "beta": 108.67}, "sites": [["Ba", "2e", 0.0254, 0.25, 0.3881], ["Ba", "2e", 0.1079, 0.25, 0.9453], ["Ba", "2e", 0.3746, 0.25, 0.5338], ["Ba", "2e", 0.5758, 0.25, 0.9075], ["Ba", "2e", 0.7043, 0.25, 0.2452], ["Ba", "2e", 0.7741, 0.25, 0.7342], ["Au", "2e", 0.0554, 0.25, 0.1637], ["Au", "2e", 0.3401, 0.25, 0.9209], ["Au", "2e", 0.8163, 0.25, 0.4991], ["In", "2e", 0.4479, 0.25, 0.2961]], "relaxed_in": "r²SCAN", "starting_structure": "a calculated one from the Alexandria database"}, "ground_state": {"method": "r²SCAN", "program": "dft", "energy_above_hull_meV_per_atom": 39, "magnetic_order": "none"}, "notes_on_the_results": {"notes": ["The parameters are for atoms at rest. Velocities are for the γ ray of 77.3 keV. The splitting has the sign of eQVzz, for the ground level's tabulated quadrupole moment Q of +547 mb (Stone, IAEA, INDC(NDS)-0833, 2021). A site's number counts its element's sites in the structure's order.", "At Au1 the isomer shift comes out as +8.59 mm/s.", "At Au2 the isomer shift comes out as +8.84 mm/s.", "At Au3 the isomer shift comes out as +7.75 mm/s.", "By Löwdin's projections in the DFT code, Au1's d orbitals hold 9.71 electrons, and dxy + dx²−y² − (dxz + dyz)/2 − dz² is 0.00, with z along the axis of Vzz; Au2's d orbitals hold 9.71 electrons, and dxy + dx²−y² − (dxz + dyz)/2 − dz² is 0.00, with z along the axis of Vzz; Au3's d orbitals hold 9.71 electrons, and dxy + dx²−y² − (dxz + dyz)/2 − dz² is −0.01, with z along the axis of Vzz. These counts move charge from anions to cations, so they compare only between sites with like neighbours, and to about 0.03 electron. A positive imbalance makes Vzz more positive, but uneven p orbitals, which aren't counted, often outweigh it.", "The isomer shift is against a source in Pt, from the density at the nucleus by a straight line that is fitted to the measured shifts of 12 sites. It misses those by nearly a fifth of their range, so the shift isn't given as a value."]}, "run_times": {"this_property": ["r²SCAN single point with electric field gradients (20 atoms, 216 k-points): 60 s on 16 vCPUs (Intel Xeon).", "r²SCAN single point with electric field gradients on a coarser k-mesh as a check (20 atoms, 108 k-points): 71 s on 4 vCPUs (Intel Xeon).", "r²SCAN single point (20 atoms, 108 k-points): 96 s on 16 vCPUs (Intel Xeon).", "Together these used 46 vCPU-minutes."]}}